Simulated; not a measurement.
{"formula": "Ag2SO4", "space_group": "Fddd", "property": "point defect", "of": {"defect": "O vacancy"}, "method": {"name": "DD-RSH-CAM supercell at one k-point, with the atoms held where r²SCAN left them after a search in PBEsol, and corrected for its size", "program": "VASP 6.6.1, with our DFT code for the band gap and the permittivities, and pydefect 0.10.1 for the correction", "known_error": "Seven anion vacancies' levels were 0.2 eV from measured ones on average."}, "notes": ["Charges from +2 to 0 were calculated, in a supercell of 56 atoms whose images lie 10.0 Å apart. There, at one mean-value k-point, away from Γ, VASP relaxed four defect structures with PBEsol, and then, with r²SCAN, the best at each charge that the defect held. A relaxation stops, often at its first step in the second functional, once it is predicted to gain under 4 meV more in the first or 8 meV in the second, and that gain is counted. One that runs out of steps may have up to 50 meV left. The size correction (after Kumagai and Oba) uses a static permittivity of 6.1 to 15.6 by axis.", "In our tests on nine oxides of Zn, Cd or main-group metals, DD-RSH-CAM's gap was always wider than the measured one, by 0.7 eV on average. So this gap may be too wide, and levels may lie nearer one edge or both than is given.", "The remaining notes are on the crystal's structure and ground state.", "r²SCAN puts Cu's and Ag's filled d levels too high, so such a compound's gap is typically 0.8 to 1.5 eV too narrow, and can close."], "caution": "Some of these results are doubtful; see the notes after them.", "structure": {"origin_choice": 2, "cell": {"a": 5.573, "b": 10.963, "c": 12.541}, "sites": [["Ag", "16f", 0.125, 0.4263, 0.125], ["S", "8a", 0.125, 0.125, 0.125], ["O", "32h", 0.0267, 0.2955, 0.4436]], "relaxed_in": "r²SCAN", "starting_structure": "a measured one from the Crystallography Open Database"}, "values": {"host_band_gap_eV": 5.04, "stable_charges": [0], "further_charges_may_be_stable": true, "transition_levels": []}, "ground_state": {"method": "r²SCAN", "program": "our DFT code", "energy_above_hull_meV_per_atom": 0, "magnetic_order": "none"}, "notes_on_the_results": {"notes": ["VASP then ran DD-RSH-CAM on one of the defect's structures and on the perfect cell, with the atoms held. Those are the states that were stable in r²SCAN or might become so, and the hybrid hasn't tested any other charge. The valence-band top is the perfect cell's highest level, moved by r²SCAN's step from its k-point to the true top, and the gap of 5.0 eV is DD-RSH-CAM's by our DFT code. DD-RSH-CAM's share of exact exchange falls from 100% at short range to 30% at long range, which is the inverse of the crystal's electronic permittivity, and is half way between at 0.3 Å.", "The defect is neutral at every Fermi level, with no level found in the gap. No positive state was found to be stable in the gap. No negative state was found to be stable in the gap.", "Counting from the valence-band top, the study from r²SCAN's energies, in HSE06's gap of 3.0 eV, has no level in the gap.", "At a charge of 0, its nearest S (at first 1.49 Å away) moves about 0.15 Å inwards.", "At a charge of 0, DD-RSH-CAM leaves a force of 1.9 eV/Å, net of any in the perfect cell, on an atom, so that state might gain up to some tenths of an eV by relaxing.", "No run was made at a negative charge, since the search stops where PBEsol shows no level of the defect's own for more electrons, so such a state isn't ruled out.", "The study in r²SCAN has these doubts, which the hybrid hasn't tested. At a charge of +2, the S that has lost its O may regain a fourth bond by sharing an anion from nearby. Two thirds of such vacancies relaxed to that form in our runs, but no starting structure had it, and this one may have missed it. Of eight that missed it and were repeated in a larger supercell, two reached it there, in zircon-type YVO₄ and ScVO₄, and their energies fell by 1.7 and 1.0 eV. So here the energy at +2 may be too high, and a level too low or missing.", "The remaining notes are on the crystal's structure and ground state.", "Its cell's b ends 7% longer than in the measured structure from which it began, which is beyond the usual error."]}, "run_times": {"this_property": ["Our DFT code, r²SCAN DFPT permittivity and Born charges with their ground state (14 atoms, 96 k-points, further k-points of its own for the field's response): 29 s on 16 vCPUs (AMD EPYC).", "Our DFT code, RPA@r²SCAN dielectric matrix at one q-point with its ground state (14 atoms, 3 k-points, 799 empty bands, 150 eV screening cutoff): 12 s on 16 vCPUs (AMD EPYC).", "Our DFT code, DD-RSH-CAM single point (14 atoms, 4×4×4 k-mesh): 44 s on 16 vCPUs (AMD EPYC).", "Our DFT code, DD-RSH-CAM's screened stand-in single point with band energies (14 atoms, 4×4×4 k-mesh, bands at 1 k-point): 61 s on 16 vCPUs (AMD EPYC).", "Our DFT code, r²SCAN single point (14 atoms, 4×4×4 k-mesh): 10 s on 4 vCPUs (AMD EPYC).", "Our DFT code, HSE06 single point with band energies (14 atoms, 4×4×4 k-mesh, bands at 1 k-point): 40 s on 16 vCPUs (AMD EPYC).", "Our DFT code, r²SCAN single point with band energies (14 atoms, 162 k-points, bands at 4 k-points): 15 s on 4 vCPUs (AMD EPYC).", "Our DFT code, r²SCAN DFPT Γ-point phonons, permittivity and Born charges with their ground state (14 atoms, 96 k-points, further k-points of its own for the field's response): 38 s on 16 vCPUs (AMD EPYC).", "pydefect, finite-size charge corrections, 3 runs: 2 to 3 s each on 4 vCPUs (Intel Xeon), summing to 7 s.", "Its runs, timed or not, include those on the perfect crystal, and the semilocal search for the defect's structures."]}}